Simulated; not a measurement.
{"formula": "MnPdSb6", "space_group": "C2/m", "property": "magnetic ground state among collinear orders", "method": {"name": "r²SCAN+rVV10", "program": "dft", "known_error": "On metals of V to Ni other than oxides and halides in our tests, it told rightly whether a magnet has a net moment or is an antiferromagnet in 82 of 96, made strong magnets' net moments 14% too large on average, and gave moments to 13 of 22 that have no magnetic order. Its competing phases and elements may have used any of our builds. Put on one zero, their energies agreed within 0.13 meV per atom in nine of ten, but about one magnetic run in fifty ended in another state."}, "notes": ["The moments are spins alone, and a site's is that within a sphere whose radius is about 0.4 of its atom's shortest bond.", "A label such as Sb3 counts that element's sites, in the structure's order.", "The values with spin–orbit coupling rest on a further run, with no atom moved and the spins started along c. All the others leave it out.", "Plain r²SCAN's moments in the antiferromagnetic metals that we tested were about right where the measured ones are large, but 1 to 2 μB too high where those are about 2 μB or less. Plain r²SCAN also gives moments, small or large, to many metals that have no magnetic order."], "caution": "Some of these results are doubtful; see the notes after them.", "structure": {"cell": {"a": 13.408, "b": 9.444, "c": 9.452, "beta": 135.24}, "sites": [["Mn", "4e", 0.25, 0.25, 0], ["Pd", "4f", 0.25, 0.25, 0.5], ["Sb", "4i", 0.1561, 0, 0.308], ["Sb", "4i", 0.157, 0, 0.0027], ["Sb", "8j", 0.0013, 0.3469, 0.8449], ["Sb", "8j", 0.1531, 0.1565, 0.6535]], "relaxed_in": "r²SCAN+rVV10", "starting_structure": "a calculated one from the Alexandria database"}, "values": {"magnetic_order": "antiferromagnetic", "kind_of_order_is_decided_in_this_method": true, "net_moment_μB_per_formula_unit": 0.0, "site_moments_μB": {"Mn": [3.39, -3.39], "Sb3": [0.06, -0.06], "Sb4": [0.06, -0.06]}, "with_spin_orbit": {"sizes_of_spin_moments_μB": {"Mn": 3.4}}, "without_it_on_the_same_k_points": {"sizes_of_spin_moments_μB": {"Mn": 3.39}}, "list_of_orders": [{"order": "the ground state's order (spins opposed in all of the Mn–Mn pairs at 4.74 Å, all at 6.69 Å and all at 6.76 Å)", "energy_meV_per_magnetic_atom": -99}, {"order": "spins opposed in all of the Mn–Mn pairs at 4.74 Å, none at 6.69 Å and none at 6.76 Å", "energy_meV_per_magnetic_atom": -46}, {"order": "spins opposed in all of the Mn–Mn pairs at 4.74 Å, all at 6.69 Å and none at 6.76 Å", "energy_meV_per_magnetic_atom": -43}, {"order": "spins opposed in none of the Mn–Mn pairs at 4.74 Å, all at 6.69 Å and all at 6.76 Å", "energy_meV_per_magnetic_atom": -42}, {"order": "parallel spins", "energy_meV_per_magnetic_atom": 0}]}, "ground_state": {"method": "r²SCAN+rVV10", "program": "dft", "energy_above_hull_meV_per_atom": 33}, "notes_on_the_results": {"notes": ["By their coarse meshes of k-points, the list's energies can be several meV off.", "Spins are opposed in all of the Mn–Mn pairs at 4.72 Å and in all at 6.66 Å. The spins form alternating (110) layers, 3.3 Å apart.", "This is the lowest state found from nine collinear starts. The list's distances and energies, per Mn, are from rougher runs with fewer k-points, on the structure relaxed from parallel spins. With the two compared states relaxed and with the full k-points, this state lies 128 meV per Mn below parallel spins. The list leaves out further states, from −28 up."]}}